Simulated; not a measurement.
{"material": "amorphous SiO₂/largely crystalline HfO₂ with an oxide layer of 50% Ga and 50% Lu", "family": "dipole layers between amorphous silica and largely crystalline hafnia", "design": {"dopant": "Ga", "codopant": "Lu", "share": 50}, "added_cations_1e14_per_cm2": {"Ga": 3.63, "Lu": 3.63}, "method": "Learned potentials made this structure. NEP89 quenched the two films, and PET-MAD relaxed them, and then, with every mass set to 25 u, melted the middle of the stack at 5000 K, held it at 3200 K for 4.5 ps, cooled it to 1400 K in 9 ps and then to 100 K, and relaxed it. r²SCAN at 500 eV (PAW, Γ point, dipole correction) then relaxed it for up to 12 steps, towards 0.12 eV/Å. Atoms tagged 0 stayed where the potentials put them, and those tagged 2 moved as one body. The undoped stacks' and crystalline oxides' values were calculated beforehand in the DFT code, with the same PAW files. A threshold shift is the vacuum step of a blank, which is the same stack with a layer of HfO₂, less this stack's.", "check_against_measurements": "This method missed its check: for six elements, differences between mean shifts were 0.32 V off, where 0.25 was allowed and predicting no change gives 0.44. That supports a large change's direction, and not its size. The other quantities are unchecked. No measured shift was compared for Ga. No measured shift was compared for Lu.", "limits": "There is no silicon channel, gate metal or fixed charge, and the layer was put at the interface by hand. The potentials have no explicit long-range electrostatics. PET-MAD's energies favour large dipoles more than r²SCAN's do, so it probably exaggerates differences between layers. The slab's free faces can set its gap. The melt's height is fixed by an assumed volume for each oxide, which the added thickness mostly repeats.", "note": "This is one small glass. Its step scatters from glass to glass by 0.6 to 1.2 V, depending on the layer, so only the mean of many is a prediction. A state's shares are as the DFT code divides it among the atoms, and another division would give other shares.", "zero_of_the_shifts": "The blank only adds HfO₂ to HfO₂, which should shift nothing, yet its vacuum step lies 0.26 ± 0.05 V from that of the stack with no layer, for an unknown cause. So the zero of these shifts is unsure by about that much, and those from the blank were mostly more negative than the measured ones.", "threshold_shift_of_all_cells_V": {"mean": 0.022, "standard_error": 0.071, "cells": 127, "mean_from_the_stack_with_no_layer": 0.288}, "r2SCAN": {"vacuum_step_hafnia_less_silica_eV": -1.27, "slab_gap_eV": 4.332, "highest_filled_state_shares": {"O": 0.95, "Si": 0.0, "Hf": 0.05, "Ga": 0.0, "Lu": 0.0}, "lowest_empty_state_shares": {"O": 0.56, "Si": 0.06, "Hf": 0.26, "Ga": 0.09, "Lu": 0.03}, "threshold_shift_V": -0.02, "largest_force_left_eV_per_angstrom": 0.086, "dopants": {"Ga": {"effective_coordination_number": 3.91, "oxygen_bond_angstrom": 1.842, "share_of_its_oxygens_on_Si": 0.69, "share_of_its_oxygens_on_Hf": 0.38}, "Lu": {"effective_coordination_number": 4.77, "oxygen_bond_angstrom": 2.189, "share_of_its_oxygens_on_Si": 0.5, "share_of_its_oxygens_on_Hf": 0.56}}, "Si_O_Si_bridges": 37, "oxygens_on_one_Si": 22, "O_O_bonds": 0}, "structure_from_the_learned_potentials": {"cell_angstrom": [10.5, 10.5, 29.0], "elements": "O Si O Si O O O Si Si Si Si O O O O O O O Si O O O O O O O O Si Si O O O Si Si Si Si O O O O O Si O Si Si O O Si O O O Si Si Si O O Si O O O O O O O O O O Si Si O O Si O O O Hf Hf O O O O Hf Hf O O Hf O O O Hf Hf O Hf O O O O O O Hf Hf Hf O Hf Hf O O O O O O O O O Hf Hf Hf O O O O Hf Hf O O O Hf O O Hf O Hf Hf O Hf O O O O Hf O O O O O O Ga O O Ga Lu O O O Ga O Lu Lu O O O Lu O Ga", "tags": "00011100100010000111001100100010110000110000111000011111110011111011111012211122112222122111112111222211121111111112222122222211112121212212222211111111111111111111", "positions_angstrom": [[5.39, 8.342, 5.904], [2.246, 3.444, 5.987], [2.34, 6.485, 7.971], [10.007, 9.242, 11.767], [9.184, 5.162, 10.814], [3.181, 3.43, 12.74], [1.194, 2.421, 5.27], [0.856, 8.887, 6.486], [7.889, 4.284, 10.103], [4.861, 2.137, 6.602], [2.404, 6.354, 6.342], [0.125, 1.775, 7.595], [9.602, 8.904, 10.242], [1.341, 10.381, 6.048], [5.27, 7.155, 8.219], [6.27, 3.005, 6.614], [5.158, 4.375, 8.462], [3.221, 3.605, 10.083], [1.027, 1.201, 11.402], [3.645, 5.754, 11.543], [3.773, 2.955, 5.695], [7.704, 4.504, 8.498], [8.407, 6.363, 13.697], [5.51, 2.433, 10.442], [3.962, 6.274, 5.974], [1.108, 8.76, 8.083], [2.431, 8.204, 10.157], [6.443, 4.4, 7.467], [5.823, 9.786, 6.517], [7.312, 9.922, 5.928], [7.346, 10.363, 10.476], [1.628, 7.661, 5.747], [2.855, 4.382, 11.479], [6.178, 1.072, 14.374], [0.986, 2.712, 8.575], [5.941, 8.342, 9.075], [6.418, 5.698, 6.475], [5.719, 9.681, 8.146], [2.258, 0.12, 11.556], [10.163, 0.349, 11.678], [4.353, 1.982, 8.153], [0.433, 1.247, 6.091], [5.031, 0.62, 6.044], [8.786, 10.09, 6.481], [7.974, 7.926, 13.817], [5.498, 8.182, 10.615], [3.642, 8.644, 12.496], [1.553, 7.498, 8.985], [9.752, 8.802, 6.218], [9.444, 0.815, 5.629], [1.853, 4.984, 5.652], [10.153, 2.72, 13.676], [0.234, 5.122, 10.243], [2.348, 8.952, 11.616], [0.878, 8.508, 12.194], [0.779, 2.358, 12.531], [1.117, 9.969, 16.657], [8.241, 2.758, 10.388], [0.121, 3.906, 9.222], [8.699, 10.322, 8.096], [7.552, 8.152, 9.023], [6.896, 4.96, 11.302], [5.115, 2.222, 14.795], [0.394, 6.572, 9.6], [1.253, 1.779, 9.9], [2.088, 3.343, 7.586], [0.045, 3.97, 14.652], [8.33, 9.513, 9.448], [4.566, 3.09, 9.329], [6.499, 1.031, 12.76], [5.324, 10.159, 14.555], [5.295, 6.881, 6.617], [10.234, 0.068, 17.526], [7.849, 0.606, 23.726], [7.521, 9.356, 21.913], [4.997, 5.981, 19.551], [9.129, 10.494, 15.684], [3.998, 7.772, 19.134], [10.29, 0.611, 23.675], [4.992, 9.362, 21.717], [1.565, 8.903, 17.845], [2.586, 4.208, 17.876], [1.159, 4.106, 22.202], [2.598, 4.105, 23.728], [5.04, 7.611, 23.675], [8.995, 5.856, 23.302], [6.543, 5.663, 18.235], [7.849, 4.106, 23.73], [2.272, 2.356, 21.914], [0.133, 5.947, 19.53], [5.542, 8.805, 16.113], [0.632, 3.595, 17.452], [7.44, 3.637, 18.487], [3.056, 2.224, 18.498], [2.599, 0.605, 23.728], [1.266, 4.798, 11.411], [9.02, 5.12, 18.607], [0.956, 4.189, 20.04], [7.521, 2.358, 21.914], [3.744, 5.856, 23.303], [3.744, 9.355, 23.301], [6.409, 4.108, 22.203], [6.458, 6.892, 16.034], [7.998, 7.016, 17.681], [0.204, 9.249, 19.446], [2.271, 9.356, 21.913], [6.231, 3.997, 20.113], [6.31, 7.559, 20.126], [3.812, 7.966, 16.19], [9.326, 7.792, 19.008], [9.881, 1.401, 14.576], [1.136, 7.647, 20.136], [5.633, 2.832, 17.857], [6.839, 8.738, 17.832], [4.703, 2.524, 19.667], [1.158, 0.606, 22.202], [8.995, 2.357, 23.303], [10.29, 4.112, 23.672], [10.244, 2.363, 21.718], [5.765, 0.682, 19.994], [7.85, 7.606, 23.727], [1.159, 7.606, 22.2], [8.994, 9.356, 23.302], [2.599, 7.605, 23.726], [10.243, 9.365, 21.716], [10.243, 5.865, 21.716], [5.465, 9.278, 19.338], [8.68, 2.239, 18.808], [0.926, 0.502, 20.06], [9.702, 4.551, 16.347], [2.271, 5.855, 21.913], [5.68, 5.13, 16.258], [6.409, 7.606, 22.202], [8.004, 8.793, 15.207], [6.408, 0.606, 22.201], [3.402, 3.646, 16.051], [7.522, 5.855, 21.916], [10.29, 7.611, 23.672], [9.421, 6.464, 16.401], [3.744, 2.355, 23.304], [4.994, 2.362, 21.719], [5.039, 4.11, 23.674], [5.04, 0.608, 23.674], [4.993, 5.865, 21.718], [8.844, 8.851, 12.802], [7.664, 4.146, 16.434], [4.015, 3.66, 14.275], [4.143, 5.64, 17.526], [1.609, 6.073, 18.054], [8.394, 4.953, 12.613], [5.412, 6.329, 12.2], [3.7, 4.372, 19.673], [5.195, 5.112, 14.254], [6.422, 7.968, 13.275], [7.026, 1.604, 11.012], [8.736, 3.26, 13.037], [3.997, 1.453, 16.666], [5.49, 9.561, 12.256], [4.811, 10.127, 17.543], [2.213, 0.531, 16.282], [0.292, 9.366, 15.42], [0.169, 2.314, 19.281], [7.354, 0.988, 15.454], [2.854, 7.474, 17.67]]}, "structure_after_r2SCAN": {"cell_angstrom": [10.5, 10.5, 29.0], "elements": "O Si O Si O O O Si Si Si Si O O O O O O O Si O O O O O O O O Si Si O O O Si Si Si Si O O O O O Si O Si Si O O Si O O O Si Si Si O O Si O O O O O O O O O O Si Si O O Si O O O Hf Hf O O O O Hf Hf O O Hf O O O Hf Hf O Hf O O O O O O Hf Hf Hf O Hf Hf O O O O O O O O O Hf Hf Hf O O O O Hf Hf O O O Hf O O Hf O Hf Hf O Hf O O O O Hf O O O O O O Ga O O Ga Lu O O O Ga O Lu Lu O O O Lu O Ga", "tags": "00011100100010000111001100100010110000110000111000011111110011111011111012211122112222122111112111222211121111111112222122222211112121212212222211111111111111111111", "positions_angstrom": [[5.39, 8.342, 5.904], [2.246, 3.444, 5.987], [2.34, 6.485, 7.971], [10.088, 9.236, 11.668], [9.221, 5.192, 10.802], [3.271, 3.518, 12.716], [1.194, 2.421, 5.27], [0.856, 8.887, 6.486], [7.926, 4.325, 10.092], [4.861, 2.137, 6.602], [2.404, 6.354, 6.342], [0.125, 1.775, 7.595], [9.707, 8.941, 10.128], [1.341, 10.381, 6.048], [5.27, 7.155, 8.219], [6.27, 3.005, 6.614], [5.158, 4.375, 8.462], [3.248, 3.596, 10.075], [1.119, 1.184, 11.35], [3.763, 5.783, 11.463], [3.773, 2.955, 5.695], [7.704, 4.504, 8.498], [8.374, 6.434, 13.572], [5.555, 2.409, 10.401], [3.962, 6.274, 5.974], [1.108, 8.76, 8.083], [2.48, 8.18, 10.131], [6.443, 4.4, 7.467], [5.823, 9.786, 6.517], [7.312, 9.922, 5.928], [7.385, 10.348, 10.413], [1.628, 7.661, 5.747], [2.927, 4.438, 11.438], [6.442, 1.294, 14.185], [0.986, 2.712, 8.575], [5.941, 8.342, 9.075], [6.418, 5.698, 6.475], [5.719, 9.681, 8.146], [2.354, 0.1, 11.504], [10.259, 0.342, 11.666], [4.353, 1.982, 8.153], [0.433, 1.247, 6.091], [5.031, 0.62, 6.044], [8.786, 10.09, 6.481], [8.05, 8.013, 13.719], [5.524, 8.262, 10.618], [3.715, 8.626, 12.468], [1.553, 7.498, 8.985], [9.752, 8.802, 6.218], [9.444, 0.815, 5.629], [1.853, 4.984, 5.652], [10.349, 2.887, 13.568], [0.266, 5.134, 10.229], [2.415, 8.93, 11.59], [0.938, 8.494, 12.145], [0.901, 2.387, 12.417], [1.466, 10.17, 16.293], [8.328, 2.805, 10.34], [0.121, 3.906, 9.222], [8.699, 10.322, 8.096], [7.557, 8.123, 9.029], [6.925, 4.989, 11.273], [5.543, 2.569, 14.578], [0.383, 6.584, 9.579], [1.32, 1.748, 9.846], [2.088, 3.343, 7.586], [0.338, 4.253, 14.3], [8.364, 9.477, 9.418], [4.585, 3.086, 9.32], [6.729, 1.118, 12.602], [5.409, 10.51, 14.41], [5.295, 6.881, 6.617], [10.642, 0.22, 17.297], [8.479, 0.882, 23.334], [8.15, 9.632, 21.52], [5.528, 6.246, 19.203], [9.39, 10.68, 15.586], [4.518, 8.013, 18.779], [10.919, 0.887, 23.283], [5.622, 9.638, 21.324], [2.012, 9.113, 17.437], [3.046, 4.452, 17.67], [1.788, 4.382, 21.809], [3.228, 4.381, 23.335], [5.669, 7.886, 23.282], [9.624, 6.132, 22.909], [7.061, 5.88, 17.923], [8.478, 4.382, 23.338], [2.901, 2.632, 21.521], [0.643, 6.243, 19.178], [5.957, 9.029, 15.798], [1.112, 3.842, 17.125], [8.013, 3.868, 18.137], [3.569, 2.442, 18.228], [3.229, 0.881, 23.335], [1.342, 4.864, 11.368], [9.542, 5.351, 18.283], [1.566, 4.473, 19.628], [8.151, 2.633, 21.522], [4.373, 6.131, 22.91], [4.374, 9.63, 22.909], [7.038, 4.383, 21.81], [6.855, 7.082, 15.805], [8.432, 7.313, 17.406], [0.718, 9.512, 19.104], [2.901, 9.632, 21.521], [6.836, 4.228, 19.758], [6.884, 7.825, 19.717], [4.252, 8.156, 15.838], [9.84, 8.028, 18.718], [10.144, 1.707, 14.654], [1.707, 7.917, 19.747], [6.135, 3.22, 17.465], [7.343, 9.088, 17.481], [5.276, 2.788, 19.292], [1.787, 0.882, 21.81], [9.624, 2.632, 22.911], [10.919, 4.387, 23.279], [10.873, 2.639, 21.325], [6.371, 0.966, 19.599], [8.479, 7.882, 23.334], [1.788, 7.882, 21.807], [9.624, 9.632, 22.91], [3.228, 7.88, 23.333], [10.872, 9.641, 21.323], [10.872, 6.141, 21.324], [5.981, 9.565, 18.993], [9.209, 2.43, 18.481], [1.523, 0.751, 19.681], [10.204, 4.882, 16.062], [2.901, 6.131, 21.52], [6.141, 5.26, 16.022], [7.038, 7.882, 21.809], [8.287, 8.974, 15.017], [7.038, 0.881, 21.808], [3.737, 3.824, 15.852], [8.151, 6.131, 21.523], [10.92, 7.887, 23.28], [9.844, 6.79, 16.117], [4.374, 2.631, 22.911], [5.623, 2.638, 21.326], [5.668, 4.386, 23.282], [5.669, 0.884, 23.281], [5.622, 6.141, 21.325], [8.845, 8.799, 12.558], [8.217, 4.384, 16.106], [4.282, 3.893, 14.099], [4.621, 5.845, 17.241], [2.075, 6.33, 17.674], [8.408, 4.969, 12.584], [5.467, 6.52, 12.147], [4.277, 4.609, 19.4], [5.47, 5.325, 14.061], [6.446, 8.219, 13.345], [7.129, 1.612, 10.85], [8.862, 3.307, 13.004], [4.322, 1.62, 16.352], [5.488, 9.752, 12.199], [5.185, 10.338, 17.262], [2.519, 0.776, 15.913], [0.54, 9.622, 15.095], [0.708, 2.56, 18.94], [7.588, 1.07, 15.269], [3.329, 7.719, 17.334]]}, "run_times": ["melt and quench of 2 cells with the learned potential PET-MAD, 64 runs (164 atoms): 2,019 to 6,539 s each on 4 vCPUs (AMD EPYC, Intel Xeon).", "r²SCAN relaxation, 128 runs (164 atoms): 152 to 1,283 s each on 16 vCPUs (AMD EPYC, Intel Xeon).", "HSE06 single point, 3 runs (164 atoms): 629 to 732 s each on 16 vCPUs (AMD EPYC)."]}